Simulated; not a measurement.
{"formula": "Rb2TaSCl5", "space_group": "I4mm", "property": "relaxed structure and formation energy", "method": {"name": "r²SCAN+rVV10", "program": "dft"}, "notes": ["A learned potential took the relaxation's first steps, and DFT finished it. No distortion of lower symmetry was looked for, except any that an order of spins or orbitals brings, so the crystal may be unstable against one.", "The values with spin–orbit coupling rest on a further run, with no atom moved. All the others leave it out.", "The hull is built from a list of measured and predicted phases of these elements, in the same method. Most of those were relaxed by a learned potential and then loosely by DFT, which in a few left the potential's cell as it was.", "In our tests the cohesive energies of 22 transition metals missed by 0.4 eV per atom on average, and a compound carries its elements' errors in proportion.", "A label such as Cl1 counts that element's sites, in the structure's order.", "The formation energy is relative to bcc Rb, bcc Ta, orthorhombic S₈ and Cl₂ molecules.", "Our list of phases has no other structure of this formula, so none was compared.", "The gap of a halide in r²SCAN+rVV10 is typically 25 to 35% too narrow, by our tests."], "values": {"formation_energy_eV_per_atom": -1.926, "energy_above_hull_meV_per_atom": 0, "cohesive_energy_eV_per_atom": 4.11, "band_gap_eV": 2.49, "gap_is_direct": false, "least_direct_gap_eV": 2.5, "density_g_per_cm3": 3.79, "volume_Å3_per_atom": 27.34, "magnetic_order": "none", "formation_energy_with_spin_orbit_eV_per_atom": -1.924, "band_gap_with_spin_orbit_eV": 2.45, "least_direct_gap_with_spin_orbit_eV": 2.45, "dimensions_of_bonding": 3, "is_polar": true, "nearest_neighbours_Å": {"Ta–S": 2.2, "Ta–Cl": 2.4, "Rb–S": 3.47}, "neighbours": {"Rb": "2 S at 3.47 Å and 10 Cl (2 at 3.48, 4 at 3.51 and 4 at 3.57 Å) [RbS₂Cl₁₀ cuboctahedron]", "Ta": "1 S at 2.20 Å and 5 Cl (4 at 2.40 and 1 at 2.60 Å) [TaSCl₅ octahedron, uneven bonds, angles 84 to 96°]", "S": "1 Ta at 2.20 Å and 4 Rb at 3.47 Å", "Cl1": "1 Ta at 2.60 Å and 4 Rb at 3.48 Å", "Cl2": "1 Ta at 2.40 Å and 4 Rb (2 at 3.51 and 2 at 3.57 Å)"}, "lowest_mixture_of_other_formulas": [{"formula": "RbTaCl6", "space_group": "C2/c", "share_of_atoms": 0.533, "formation_energy_eV_per_atom": -1.893, "structure_is_from": "the Materials Project"}, {"formula": "RbCl", "space_group": "Pm-3m", "share_of_atoms": 0.311, "formation_energy_eV_per_atom": -2.282, "structure_is_from": "the Materials Project"}, {"formula": "TaS3", "space_group": "P2_1/m", "share_of_atoms": 0.089, "formation_energy_eV_per_atom": -0.964, "structure_is_from": "the Materials Project"}, {"formula": "TaS2", "space_group": "P6_3/mmc", "share_of_atoms": 0.067, "formation_energy_eV_per_atom": -1.209, "structure_is_from": "the Materials Project"}], "energy_above_that_mixture_meV_per_atom": -40}, "structure": {"cell": {"a": 6.941, "c": 10.216}, "sites": [["Rb", "4b", 0, 0.5, 0], ["Ta", "2a", 0, 0, 0.2285], ["S", "2a", 0, 0, 0.0129], ["Cl", "2a", 0, 0, 0.4825], ["Cl", "8c", 0.2429, 0.2429, 0.2538]], "relaxed_in": "r²SCAN+rVV10", "before_relaxation": {"source": "a calculated one from the Alexandria database", "space_group": "I4mm", "cell": {"a": 7.171, "c": 10.771}, "sites": [["Rb", "4b", 0, 0.5, 0], ["Ta", "2a", 0, 0, 0.2303], ["S", "2a", 0, 0, 0.024], ["Cl", "2a", 0, 0, 0.4737], ["Cl", "8c", 0.2365, 0.2365, 0.2545]]}}, "notes_on_the_results": {"notes": ["The RbCl in the mixture lies 5 meV per atom below its usual form, which is in space group Fm-3m (COD 9009736).", "The relaxed crystal is itself among the listed phases, one from Alexandria.", "No moments survive from a start with parallel spins.", "The band gap is indirect, from Γ to the zone-boundary point k = (0, 0, 1). The least direct gap lies at Γ. Here k is in the reciprocal axes of the conventional cell."], "on_the_method": {"known_error": "On compounds with a large volume per atom in our tests, it missed measured formation enthalpies by 0.06 eV per atom and volumes by 1.7% on average. Its competing phases and elements may have used any of our builds. Put on one zero, their energies agreed within 0.13 meV per atom in nine of ten, but about one magnetic run in fifty ended in another state."}}, "run_times": {"relaxation_and_ground_state": ["The learned potential PET-MAD, first guess at the structure, which DFT may not use (9 atoms): 9 s on 4 vCPUs (Intel Xeon).", "r²SCAN+rVV10 single point, 3 runs (9 atoms): from 4 s (3×3×3 k-mesh) to 22 s (75 k-points, spin-polarised) on 4 vCPUs, summing to 35 s.", "r²SCAN+rVV10 relaxation (9 atoms, 75 k-points, 7 steps): 12 s on 4 vCPUs (AMD EPYC).", "r²SCAN+rVV10 single point with band energies, 2 runs (9 atoms, 75 k-points): 8 s (bands at 11 k-points) and 12 s (bands at 42 k-points) on 4 vCPUs (Intel Xeon).", "r²SCAN+rVV10+SOC single point with band energies (9 atoms, 3×3×3 k-mesh, bands at 8 k-points): 4 s on 16 vCPUs (AMD EPYC).", "Together these used 6.1 vCPU-minutes."]}}